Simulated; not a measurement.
{"material": "amorphous Hf₀.₉Nd₀.₁O₁.₉₅ on GaN", "family": "amorphous insulators on GaN and silicon carbide", "design": {"channel": "GaN", "host": "Hf", "guest": "Nd", "share": 0.1, "nitrogen": 0}, "what": "one cell of amorphous Hf₀.₉Nd₀.₁O₁.₉₅", "formula": "Hf32Nd4O70", "method": "Quenched from the melt with the learned potential PET-MAD, which also gave the vibrations, and relaxed with its cell in r²SCAN (our DFT code). The gap with vibrations is from one snapshot, so its difference from the gap at rest is noisy. A gap is at Γ. It passes over one filled level for every 20 anions, and up to as many empty ones that are spread over fewer than ten atoms. The optical permittivity is from r²SCAN in VASP.", "check_against_measurements": {"summary": "Barriers for holes were compared with 18 photoemission values from three groups, mostly of simple oxides on GaN. A change of insulator within one group's values was 0.63 eV off, against 1.03 eV for predicting no change, but among the metal oxides alone it was hardly better than predicting no change. Barriers for electrons failed the same check (1.6 eV off, no better than no change), and oxynitrides, the interface's own dipole and the other properties are unchecked.", "properties": {"barrier for holes": {"bar": "missed, with an error in a change of 0.63 eV, where 0.5 was allowed and predicting no change gives 1.03", "least_change_taken_as_resolved": "0.65 eV"}}, "failed": {"barrier for electrons": "an error in a change of 1.63 eV, against a bar of 0.50 and 1.60 for predicting no change"}}, "known_limit": "Against 12 measured cases on GaN and SiC, ten of this method's conduction edges were within about 0.8 eV, as often high as low. MgO's was about 3 eV too low, and that of an oxide of Al and Ti 1.5 eV too high. So a change in the barrier for electrons between insulators was no better than predicting none. Where our DFT code holds a lanthanide's 4f shell in the core, it uses pslibrary's PAW files with an added f projector. That projector was set by agreement with VASP, so a repeat in VASP isn't wholly independent.", "caveats": ["The learned potential treated Nd as La. DFT has Nd with its 4f shell in the core, so the edges leave out any 4f levels.", "By our own rule, a cell is partly crystallised if its cations' strongest Bragg peak is over half a perfect crystal's. Glassy ones have 0.15 to 0.4 of it, and some lie between.", "The hybrid's gaps of these glasses can miss those of real films by about 2 eV either way. Silica's is 9.9 eV against a measured 8.9 (Afanas'ev and Stesmans, 2000), and MgO's barriers on GaN are 2.3 eV for holes and 0.1 for electrons, against a measured 1.2 and 2.8 (Supardan and colleagues, 2019)."], "quench_ps": 13.8, "partly_crystallised": false, "density_g_cm3": 8.887, "optical_permittivity_zz": 4.186, "gap_ev": {"r2scan": 4.474, "hse06": 5.556, "dielectric_dependent_pbe0": 6.207, "dielectric_dependent_pbe0_with_vibrations": 6.08}, "cations": {"Hf": {"anions_around": 6.469, "median_bond_angstrom": 2.104}, "Nd": {"anions_around": 7.5, "median_bond_angstrom": 2.449}}, "largest_force_left_ev_angstrom": 0.041, "structure_from_learned_potential": {"lattice_angstrom": [[11.166, 0.0, 0.0], [0.0, 11.166, 0.0], [0.0, 0.0, 11.166]], "sites_fractional": [["O", 0.7323, 0.4499, 0.0457], ["Nd", 0.6467, 0.7777, 0.1539], ["O", 0.9493, 0.8896, 0.3279], ["O", 0.1187, 0.2746, 0.0749], ["Hf", 0.8653, 0.5439, 0.1159], ["Hf", 0.818, 0.8447, 0.6232], ["Hf", 0.5236, 0.9017, 0.7671], ["Hf", 0.7619, 0.2159, 0.1795], ["Hf", 0.6465, 0.0906, 0.9599], ["Hf", 0.9913, 0.1569, 0.0375], ["O", 0.34, 0.1008, 0.1358], ["O", 0.1741, 0.7778, 0.7964], ["O", 0.7338, 0.1449, 0.3511], ["O", 0.4001, 0.9982, 0.6715], ["O", 0.2056, 0.2176, 0.2724], ["O", 0.0294, 0.1169, 0.8701], ["O", 0.195, 0.4937, 0.7899], ["Hf", 0.2448, 0.8645, 0.6503], ["O", 0.716, 0.1453, 0.7915], ["O", 0.5389, 0.4095, 0.4625], ["O", 0.613, 0.6073, 0.5996], ["O", 0.1132, 0.0371, 0.4104], ["O", 0.7585, 0.4172, 0.7594], ["Hf", 0.1701, 0.4105, 0.6274], ["O", 0.389, 0.4427, 0.0245], ["O", 0.9211, 0.0848, 0.2023], ["O", 0.4098, 0.7758, 0.6815], ["O", 0.0044, 0.7976, 0.9537], ["O", 0.0814, 0.8289, 0.5783], ["O", 0.7962, 0.2808, 0.5922], ["O", 0.5858, 0.2087, 0.5482], ["O", 0.9683, 0.2495, 0.3902], ["Hf", 0.5664, 0.4238, 0.1231], ["Hf", 0.3644, 0.48, 0.3282], ["Hf", 0.891, 0.4509, 0.6427], ["O", 0.2186, 0.6539, 0.0184], ["O", 0.2455, 0.2479, 0.6551], ["O", 0.5349, 0.5408, 0.2665], ["O", 0.9857, 0.4935, 0.2593], ["Hf", 0.0584, 0.3239, 0.2541], ["O", 0.4146, 0.6238, 0.4525], ["Hf", 0.3981, 0.6587, 0.993], ["O", 0.4428, 0.5833, 0.8288], ["O", 0.9779, 0.705, 0.1701], ["O", 0.6927, 0.3612, 0.2631], ["O", 0.8596, 0.0066, 0.5361], ["O", 0.3045, 0.6344, 0.2475], ["Hf", 0.0882, 0.6207, 0.8708], ["Hf", 0.4458, 0.6105, 0.6321], ["O", 0.5634, 0.374, 0.8638], ["Nd", 0.567, 0.0148, 0.4572], ["Hf", 0.2975, 0.2807, 0.1084], ["Hf", 0.4066, 0.9572, 0.0447], ["O", 0.9185, 0.9216, 0.7682], ["O", 0.4384, 0.958, 0.3113], ["Hf", 0.1345, 0.6051, 0.1768], ["Hf", 0.828, 0.8258, 0.9027], ["O", 0.0964, 0.6718, 0.3599], ["Hf", 0.3888, 0.3964, 0.8401], ["O", 0.0169, 0.3315, 0.6841], ["O", 0.4245, 0.7944, 0.134], ["Hf", 0.3156, 0.1183, 0.7858], ["Nd", 0.6732, 0.5657, 0.8617], ["O", 0.454, 0.2438, 0.7243], ["O", 0.9547, 0.5731, 0.764], ["O", 0.3792, 0.1374, 0.4463], ["Hf", 0.2779, 0.0597, 0.3146], ["Hf", 0.4053, 0.2828, 0.5461], ["O", 0.4539, 0.814, 0.9139], ["O", 0.6764, 0.925, 0.8776], ["Hf", 0.6313, 0.5962, 0.4121], ["O", 0.7877, 0.482, 0.4729], ["O", 0.8389, 0.7211, 0.4999], ["Hf", 0.6985, 0.3132, 0.4397], ["Hf", 0.6432, 0.2805, 0.7203], ["O", 0.2693, 0.9875, 0.9181], ["Hf", 0.111, 0.8452, 0.4074], ["Hf", 0.0992, 0.9383, 0.8759], ["Hf", 0.9689, 0.8815, 0.1477], ["O", 0.0217, 0.5349, 0.022], ["O", 0.3103, 0.2489, 0.9196], ["O", 0.5585, 0.6041, 0.0488], ["O", 0.6434, 0.9007, 0.6234], ["Hf", 0.3857, 0.7812, 0.3255], ["O", 0.7744, 0.6182, 0.2768], ["O", 0.7903, 0.6745, 0.0048], ["Hf", 0.935, 0.0732, 0.3835], ["O", 0.1698, 0.0161, 0.7154], ["O", 0.4275, 0.3402, 0.2282], ["O", 0.9109, 0.3102, 0.1419], ["O", 0.7637, 0.7369, 0.7616], ["Hf", 0.9308, 0.6023, 0.4004], ["O", 0.8111, 0.8949, 0.0792], ["O", 0.2207, 0.8825, 0.2576], ["O", 0.5785, 0.9826, 0.0905], ["O", 0.6078, 0.2334, 0.0802], ["O", 0.029, 0.5052, 0.5265], ["O", 0.291, 0.844, 0.4729], ["O", 0.8111, 0.1417, 0.0107], ["Nd", 0.9294, 0.1364, 0.6942], ["O", 0.4796, 0.054, 0.8824], ["O", 0.3713, 0.4467, 0.6558], ["O", 0.208, 0.438, 0.2159], ["O", 0.5766, 0.7674, 0.3599], ["O", 0.2736, 0.3944, 0.4628], ["O", 0.075, 0.9942, 0.0554]]}, "structure_after_r2scan": {"lattice_angstrom": [[10.967, 0.068, 0.016], [0.068, 11.203, 0.084], [0.016, 0.084, 11.269]], "sites_fractional": [["O", 0.732, 0.4501, 0.0432], ["Nd", 0.6417, 0.7746, 0.1523], ["O", 0.9431, 0.889, 0.3328], ["O", 0.1195, 0.2719, 0.0771], ["Hf", 0.8623, 0.5456, 0.115], ["Hf", 0.8253, 0.8442, 0.6256], ["Hf", 0.5296, 0.9037, 0.765], ["Hf", 0.7596, 0.2085, 0.1814], ["Hf", 0.6443, 0.0977, 0.9575], ["Hf", 0.9925, 0.1544, 0.0367], ["O", 0.3393, 0.099, 0.1369], ["O", 0.1794, 0.7773, 0.795], ["O", 0.7287, 0.1356, 0.3535], ["O", 0.4008, 0.0003, 0.6718], ["O", 0.2043, 0.2177, 0.2751], ["O", 0.0278, 0.1186, 0.8705], ["O", 0.1995, 0.4927, 0.7933], ["Hf", 0.2458, 0.8677, 0.6507], ["O", 0.7275, 0.1551, 0.7949], ["O", 0.542, 0.4059, 0.46], ["O", 0.6147, 0.6047, 0.5969], ["O", 0.1119, 0.0361, 0.4139], ["O", 0.7543, 0.4268, 0.752], ["Hf", 0.1716, 0.4131, 0.629], ["O", 0.3913, 0.4371, 0.0242], ["O", 0.9246, 0.0805, 0.204], ["O", 0.4156, 0.7785, 0.6804], ["O", 0.0037, 0.7906, 0.9465], ["O", 0.0767, 0.8308, 0.5824], ["O", 0.8004, 0.2837, 0.594], ["O", 0.5903, 0.2068, 0.5498], ["O", 0.953, 0.2501, 0.3837], ["Hf", 0.5658, 0.4231, 0.1243], ["Hf", 0.363, 0.4781, 0.3283], ["Hf", 0.8908, 0.4537, 0.64], ["O", 0.2193, 0.6536, 0.018], ["O", 0.2459, 0.2488, 0.6554], ["O", 0.5343, 0.5374, 0.2655], ["O", 0.9837, 0.4933, 0.2572], ["Hf", 0.0547, 0.3231, 0.2507], ["O", 0.4171, 0.6216, 0.4518], ["Hf", 0.3993, 0.6637, 0.9875], ["O", 0.448, 0.5846, 0.8278], ["O", 0.9783, 0.7069, 0.1698], ["O", 0.6958, 0.356, 0.2626], ["O", 0.8647, 0.0084, 0.542], ["O", 0.3045, 0.635, 0.2479], ["Hf", 0.0875, 0.6212, 0.8709], ["Hf", 0.4464, 0.6126, 0.632], ["O", 0.5664, 0.3726, 0.8629], ["Nd", 0.5665, 0.0199, 0.4607], ["Hf", 0.3002, 0.2792, 0.1085], ["Hf", 0.4065, 0.9593, 0.0422], ["O", 0.9187, 0.9227, 0.7705], ["O", 0.4392, 0.9568, 0.3161], ["Hf", 0.1357, 0.6048, 0.1755], ["Hf", 0.8243, 0.826, 0.9049], ["O", 0.0962, 0.6724, 0.3598], ["Hf", 0.388, 0.3959, 0.841], ["O", 0.017, 0.3327, 0.6852], ["O", 0.421, 0.7977, 0.1321], ["Hf", 0.3141, 0.1201, 0.7859], ["Nd", 0.6714, 0.565, 0.8654], ["O", 0.4563, 0.2443, 0.7248], ["O", 0.9567, 0.5756, 0.7604], ["O", 0.38, 0.1376, 0.4484], ["Hf", 0.2781, 0.06, 0.3177], ["Hf", 0.4076, 0.2819, 0.5468], ["O", 0.4618, 0.8157, 0.913], ["O", 0.6799, 0.9362, 0.8749], ["Hf", 0.6278, 0.5932, 0.4104], ["O", 0.789, 0.4809, 0.4677], ["O", 0.845, 0.7193, 0.5042], ["Hf", 0.7051, 0.3094, 0.4385], ["Hf", 0.6465, 0.2851, 0.7187], ["O", 0.2678, 0.9873, 0.9162], ["Hf", 0.1074, 0.8425, 0.4117], ["Hf", 0.0957, 0.9357, 0.8734], ["Hf", 0.9661, 0.883, 0.1543], ["O", 0.0202, 0.5359, 0.0215], ["O", 0.3109, 0.2479, 0.9198], ["O", 0.5559, 0.6044, 0.0506], ["O", 0.6479, 0.9066, 0.6197], ["Hf", 0.3847, 0.7815, 0.3258], ["O", 0.772, 0.6209, 0.2735], ["O", 0.7836, 0.675, 0.005], ["Hf", 0.9322, 0.0715, 0.3855], ["O", 0.1655, 0.018, 0.7143], ["O", 0.4273, 0.3383, 0.2307], ["O", 0.9081, 0.3044, 0.1394], ["O", 0.7538, 0.7418, 0.7656], ["Hf", 0.9294, 0.6023, 0.3974], ["O", 0.808, 0.8885, 0.0823], ["O", 0.2168, 0.8848, 0.2626], ["O", 0.5801, 0.984, 0.0866], ["O", 0.6051, 0.2344, 0.0816], ["O", 0.032, 0.5063, 0.5256], ["O", 0.2898, 0.8388, 0.4754], ["O", 0.8103, 0.1348, 0.0162], ["Nd", 0.9312, 0.1373, 0.6949], ["O", 0.4787, 0.0561, 0.8795], ["O", 0.3746, 0.4475, 0.6552], ["O", 0.2077, 0.4372, 0.2152], ["O", 0.577, 0.7646, 0.3531], ["O", 0.2741, 0.3946, 0.4649], ["O", 0.0702, 0.9876, 0.0505]]}, "run_times": ["r²SCAN and HSE06 on the channel's crystal in our DFT code (4 atoms): 11 s on 16 vCPUs (Intel Xeon).", "melt, quench and vibrations of the glass with PET-MAD, 6 runs (106 atoms): 1,720 to 1,969 s each on 4 vCPUs (AMD EPYC).", "r²SCAN relaxation of the glass in our DFT code, 6 runs (106 atoms): 198 to 349 s each on 16 vCPUs (AMD EPYC, Intel Xeon).", "levels of the glass in our DFT code, once with HSE06 and twice with dielectric-dependent PBE0, 6 runs (106 atoms): 651 to 879 s each on 16 vCPUs (AMD EPYC, Intel Xeon).", "melt and quench of the insulator on the channel with PET-MAD, 10 runs (283 atoms): 747 to 3,498 s each on 16 vCPUs (AMD EPYC, Intel Xeon).", "r²SCAN relaxation of the stack in our DFT code, 10 runs (373 atoms): 627 to 1,147 s each on 16 vCPUs (Intel Xeon)."]}